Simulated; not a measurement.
{"material": "amorphous Zn₆₉W₁₉Sn₁₂ oxide", "nominal_atomic_percent": {"O": 60.0, "Sn": 4.8, "W": 7.6, "Zn": 27.6}, "how_its_cells_were_made": "The learned potential PET-MAD-S 1.6 cooled 6 melts of about 101 atoms (starting temperature 2300 to 3800 K) at 51 to 83 K/ps, with its pressure corrected to DFT's, to 45% of their starting temperature, and then to 300 K in a few ps. VASP, in r²SCAN+rVV10 without spin, then relaxed each glass's atoms and volume at 0 K. Springs kept the hot anions from pairing. So fast a quench leaves more disorder than a real glass has, and the composition may really crystallise or unmix.", "cell": "Number 1 of 6. One cell's values scatter about the glass's.", "atoms_in_the_cell": {"O": 62, "Sn": 5, "W": 8, "Zn": 28}, "structure": {"method": "A learned potential's quench, last relaxed in r²SCAN+rVV10 by our DFT code.", "cubic_cell_side_angstrom": 10.903, "positions_angstrom": {"O": [[5.04, 6.08, 4.24], [10.21, 5.2, 10.35], [2.65, 1.35, 6.52], [10.29, 8.51, 3.65], [7.41, 7.81, 5.54], [5.59, 1.29, 8.55], [6.44, 3.28, 4.64], [7.91, 8.43, 0.8], [3.88, 9.07, 2.27], [4.66, 2.0, 0.06], [6.76, 9.53, 7.56], [7.61, 1.02, 10.43], [6.34, 7.01, 8.36], [10.23, 3.31, 2.01], [2.97, 7.73, 10.03], [5.89, 4.99, 6.48], [2.56, 4.62, 8.73], [10.73, 3.35, 7.73], [1.96, 3.28, 0.52], [10.57, 5.84, 3.13], [1.49, 3.56, 3.63], [4.02, 0.88, 2.72], [3.01, 1.88, 8.93], [3.72, 6.93, 7.48], [4.17, 4.86, 0.67], [3.68, 3.87, 5.81], [10.53, 1.05, 4.44], [3.81, 10.07, 8.05], [0.08, 1.86, 9.99], [7.56, 5.8, 10.83], [1.27, 9.08, 1.82], [1.37, 9.06, 7.18], [8.13, 2.08, 6.66], [5.26, 4.06, 9.17], [7.96, 10.47, 4.87], [2.84, 10.66, 0.35], [0.38, 5.04, 5.48], [5.15, 0.48, 5.99], [6.07, 10.63, 1.5], [9.17, 10.9, 8.6], [6.4, 8.49, 3.11], [4.71, 8.54, 5.52], [9.16, 7.58, 9.28], [9.61, 8.82, 6.93], [1.37, 0.87, 2.04], [0.45, 6.36, 7.96], [2.32, 7.45, 4.52], [5.66, 9.39, 10.25], [2.16, 6.22, 1.97], [10.26, 7.42, 1.05], [0.27, 0.56, 7.16], [9.53, 0.02, 1.33], [0.34, 9.67, 9.66], [4.26, 3.67, 3.1], [7.36, 5.46, 2.7], [9.31, 3.55, 4.58], [8.82, 5.41, 6.98], [7.85, 3.52, 8.89], [8.1, 1.76, 3.02], [2.2, 10.31, 4.22], [5.36, 7.23, 0.92], [6.66, 3.23, 1.12]], "Sn": [[1.01, 7.45, 3.05], [6.3, 9.72, 5.66], [6.46, 2.6, 10.03], [3.5, 3.57, 10.14], [8.65, 1.48, 4.9]], "W": [[10.81, 9.83, 7.87], [2.74, 10.56, 2.53], [4.12, 0.78, 7.48], [4.96, 4.29, 4.67], [6.25, 8.79, 1.31], [9.19, 6.62, 10.74], [10.74, 4.15, 3.59], [10.56, 5.05, 7.09]], "Zn": [[4.09, 4.87, 7.51], [2.21, 6.54, 8.76], [1.82, 9.05, 10.81], [4.76, 8.15, 9.0], [9.11, 8.81, 5.03], [7.39, 3.84, 6.77], [6.81, 5.33, 9.03], [1.27, 2.1, 8.15], [7.1, 6.79, 3.94], [10.02, 9.2, 1.86], [7.74, 3.63, 2.83], [7.94, 7.95, 7.72], [6.06, 5.28, 1.22], [10.47, 1.27, 2.5], [3.48, 6.74, 0.7], [2.66, 4.34, 2.11], [9.81, 0.32, 10.39], [4.64, 0.05, 10.73], [0.04, 3.57, 0.09], [2.79, 8.17, 6.24], [5.57, 6.95, 6.51], [1.27, 0.68, 5.34], [7.1, 10.6, 9.06], [9.16, 2.01, 8.32], [4.11, 7.81, 3.75], [1.71, 1.31, 0.12], [7.69, 0.73, 1.48], [5.09, 2.28, 1.96]]}}, "density": {"method": "The volume that VASP's r²SCAN+rVV10 gave after the learned potential's quench.", "known_error": "It was 4% from the measured density (root mean square) in 45 oxide glasses and dense films.", "g_per_cm3": 6.26}, "thermal_conductivity": {"method": "Calculated by the harmonic theory of Allen and Feldman, in r²SCAN+rVV10 without spin, by our plane-wave PAW DFT code. That relaxed the cell's atoms again at its volume, to 0.003 eV/Å, and found its force constants by perturbation theory, at 500 eV and Γ. They were interpolated to 4×4×4 wavevectors, with the long-ranged forces of the Born charges. A mode's diffusivity sums its couplings to the others by the heat flux, and we gave that sum's delta function a Gaussian's standard deviation of 0.92 meV, which is four spacings of the lower half of the modes. The modes have Bose–Einstein statistics, and the structure is frozen at every temperature. Anharmonicity, the long free paths of sound waves, any electrons' heat and a film's interfaces are left out.", "known_error": "It usually reads low, and it failed its check on films. For about 55 bulk oxide glasses at room temperature, it gave a median 0.8 of the measured value, and 0.65 to 1.1 for eight in ten. About a quarter of those were measured as diffusivities, which we multiplied by our own heat capacities. For 19 oxide and nitride films the median was 0.8 too, but that range was 0.5 to 1.6, and it predicted the changes between one laboratory's films no better than assuming none. In–Zn and In–Ga–Zn oxides read 0.45 to 0.75, and no oxide of Hf or Zr could be checked. Other temperatures are nearly unchecked, and the cold values can be much lower still, as Si₃N₄'s was at 100 K.", "cautions": ["Some of these results are doubtful; see the notes after them."], "at_300_k_w_per_m_k": 0.742, "along_x_y_and_z_at_300_k_w_per_m_k": [0.741, 0.737, 0.749], "by_temperature_w_per_m_k": {"100 K": 0.461, "150 K": 0.581, "200 K": 0.657, "250 K": 0.707, "300 K": 0.742, "400 K": 0.786, "500 K": 0.81, "600 K": 0.824}, "notes_on_the_results": {"cautions": ["In this cell, some interpolated modes away from Γ are imaginary, and are left out."]}}, "dielectric_response": {"method": "Perturbation theory in r²SCAN+rVV10 by our DFT code, on a shifted 2×2×2 mesh, with the ions' part from the harmonic modes at Γ. One soft mode can dominate that part in a cell.", "known_error": "These weren't themselves checked against measurements. In 356 oxide cells both constants were a median 2% above those of a method in VASP, whose static constant erred by about 25% against measured oxides. That one was 1.6 to 1.8 times too high for five of nine films with much La or Zr, and only 0.4 to 0.6 of the four highest measured constants, those of Nb₂O₅, SrTa₂O₆, LaLuO₃ and a bismuth borate.", "electronic_dielectric_constant": 4.06, "static_dielectric_constant": 16.8, "mean_born_charges_e": {"O": -2.01, "Sn": 4.1, "W": 5.16, "Zn": 2.25}}, "run_times": ["r²SCAN+rVV10 relaxation, perturbation theory with a field and Allen–Feldman sums in our DFT code (103 atoms): 652 s on 16 vCPUs (AMD EPYC)."]}